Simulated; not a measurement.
{"formula": "HfTiO4", "space_group": "I-4m2", "property": "Bader charges", "method": {"name": "r²SCAN, with Bader's analysis of the density", "program": "our DFT code", "known_error": "In our tests on over 100 crystals, our DFT code's and VASP's mean charges of an element differed by 0.01 e in the median, and by about 0.3 e at most, in perchlorates, where our DFT code's match a calculation with all the electrons."}, "notes": ["Sites are numbered by element in the order of the structure's list, and are given only where an element's atoms differ by 0.05 e or more.", "A Bader charge is not an oxidation state: in a salt it's usually smaller, and in an alloy it also counts how the atoms share the space.", "Our own script averages the atoms' charges, and gives any maximum of the density on a bond between two like atoms of a non-metal or metalloid to those atoms.", "The values leave out spin–orbit coupling.", "The remaining notes are on the crystal's structure and ground state.", "The gap in r²SCAN is typically 20 to 30% too narrow, by our tests."], "values": {"mean_charges_e": {"Hf": 2.73, "Ti": 2.38, "O": -1.28}, "charges_of_unlike_sites_e": {"O1": -1.25, "O2": -1.3}, "mean_basin_volumes_Å3": {"Hf": 10.2, "Ti": 7.0, "O": 14.8}}, "structure": {"cell": {"a": 3.889, "c": 10.081}, "sites": [["Hf", "2a", 0, 0, 0], ["Ti", "2c", 0, 0.5, 0.25], ["O", "4e", 0, 0, 0.2131], ["O", "4f", 0, 0.5, 0.0546]], "relaxed_in": "r²SCAN", "starting_structure": "a calculated one from the Open Quantum Materials Database"}, "ground_state": {"method": "r²SCAN", "program": "our DFT code", "energy_above_hull_meV_per_atom": 46, "magnetic_order": "none"}, "notes_on_the_results": {"notes": ["The remaining notes are on the crystal's structure and ground state.", "Another structure of this formula, one from the Materials Project in space group P1, lies 17 meV per atom below the crystal."]}, "run_times": {"this_property": ["Our DFT code, r²SCAN single point with Bader charges (6 atoms, 512 k-points): 7 s on 4 vCPUs (AMD EPYC)."]}}